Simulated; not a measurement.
{"formula": "CsK2In3Cl6", "space_group": "C2/m", "property": "effective masses", "method": {"name": "r²SCAN+rVV10 without spin–orbit coupling or phonons, as the bare bands' conductivity masses, averaged over each edge's carriers at 300 K", "program": "The DFT code and BoltzTraP2 26.3.1", "known_error": "In our tests against HSE06 with spin–orbit coupling, r²SCAN's mean masses were 8% off for the electrons of 12 semiconductors and 13% off for the holes of nine, which were mostly too light."}, "notes": ["A carrier's mass is the harmonic mean over directions.", "The distance to the next band is the least at one k-point, among the states within 0.1 eV of the edge.", "Spin–orbit coupling on its heavy atoms can change the masses markedly.", "Values are capped at 50 mₑ. A heavier mass is only rough, and the interpolation's noise can make it far too light.", "Coordinates of k are in the reciprocal axes of the conventional cell.", "The remaining notes are on the crystal's structure and ground state.", "The gap of a halide in r²SCAN+rVV10 is typically 25 to 35% too narrow, by our tests."], "structure": {"cell": {"a": 19.489, "b": 4.563, "c": 8.77, "beta": 94.07}, "sites": [["Cs", "2a", 0, 0, 0], ["K", "4i", 0.3255, 0, 0.6298], ["In", "2c", 0, 0, 0.5], ["In", "4i", 0.3368, 0, 0.1356], ["Cl", "4i", 0.1674, 0, 0.6222], ["Cl", "4i", 0.1958, 0, 0.1329], ["Cl", "4i", 0.4755, 0, 0.7246]], "relaxed_in": "r²SCAN+rVV10", "starting_structure": "a calculated one from the Alexandria database"}, "values": {"electron_mass_mₑ": 0.62, "electron_masses_by_direction_mₑ": {"along b": 0.53, "at 19° from the normal to the bc plane": 0.56, "at 19° from c": 0.86}, "electron_density_of_states_mass_mₑ": 0.61, "effective_density_of_conduction_states_at_300_K_per_cm3": 1.2e+19, "conduction_bottom_at": "zone-boundary point k = (1, 0, −0.5)", "distance_to_the_next_conduction_band_eV": 0.5, "hole_mass_mₑ": 2.6, "hole_masses_by_direction_mₑ": {"along b": 1.4, "along c": 2.4, "normal to the bc plane": "over 50"}, "hole_density_of_states_mass_mₑ": 3.6, "effective_density_of_valence_states_at_300_K_per_cm3": 1.7e+20, "valence_top_at": "zone-boundary point k = (0.5, 0.5, −0.5)", "distance_to_the_next_valence_band_eV": 0.55}, "ground_state": {"method": "r²SCAN+rVV10", "program": "dft", "energy_above_hull_meV_per_atom": 97, "magnetic_order": "none"}, "notes_on_the_results": {"notes": ["Holes, whose edge lies at the zone-boundary point k = (0.5, 0.5, −0.5): 1.36 mₑ along b, 2.35 along c and 1600 normal to the bc plane, with a harmonic mean of 2.58. Their density-of-states mass, with all bands and valleys, is 3.58 mₑ. At the edge's own wavevector, the next band lies 0.71 eV lower. Among the states within 0.1 eV of the edge, that vertical distance falls to about 0.55 eV."]}, "run_times": {"this_property": ["r²SCAN+rVV10 single point with band energies, 5 runs (12 atoms, 24 k-points): from 10 s (bands at 50 k-points) to 18 s (bands at 320 k-points) on 16 vCPUs (Intel Xeon), summing to 69 s.", "BoltzTraP2, band interpolation and Boltzmann transport (12 atoms, 3 bands, 515 irreducible k-points): 3 s on 4 vCPUs (Intel Xeon).", "Together these used 19 vCPU-minutes."]}}